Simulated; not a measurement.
{"series": "Scattering at the faces of Rh (fcc), with a thin quenched layer of SiO2 with about 4 more O atoms on each nm²", "what_changes": "the face", "about": "These values are gathered from the members' own records, and the series may have further members that aren't given here. A pair of members is compared in the methods that have both. The methods disagree on it if two put it in opposite orders, each by more than any stated margin, and it's otherwise too close to tell if one is within that margin. Signs are counted likewise. A percentage is null where the mean size is within the margin. Agreement between methods doesn't show that they're right.", "quantities": [{"quantity": "drift_lost", "methods_and_checks": ["Plane-wave PAW DFT in the DFT code gave the probabilities with which the face reflects each Bloch state at the Fermi level of a half-infinite crystal into each other one. Boltzmann's equation then gave what that costs a current along the face, with the crystal's own band velocities and one mean free path for all states. Nothing is fitted. Structures were relaxed in r²SCAN (with rVV10 under a sheet), in cells about 1 nm wide, but for steps and ordered layers. A learned potential first relaxed any defects and roughness, and annealed or melted any cover that was laid at random, which may have ordered. All methods share those structures. Faces and their endings were chosen by their geometry, and not by their energies. drift_lost is 0 for a face that keeps every electron's velocity along it, and 1 for a diffuse one, and it passes 1 where electrons are turned back. One minus it is the specularity that gives a thick film the same resistivity under Fuchs' boundary condition on this crystal's own Fermi surface. That isn't the one that the free-electron formula would fit, nor the share that keeps its wavevector. The added resistivity times the thickness is for one such face on a film that is much thicker than the mean free path, and doesn't depend on that path. Both are means over the current's directions in the face, unless one is named. A point defect's cross-section is the rise in drift_lost over the flat bare face's, times the area for each defect. The atoms are frozen. Left out are roughness on scales beyond the cell, any conduction by surface states or by a covering layer itself, collisions while an electron lingers at the face, and a thin film's own quantised bands. This method missed its lab check. The main method differed from 14 measured rises in resistivity of thin single-crystal films, of 6 elemental metals, by a factor of 1.8 on average (all too low), with a guessed roughness or cover and the other face diffuse. In the one magnet it was over fourfold too low. It differed from 12 measured effects of covering or roughening a face by a factor of 2.0 on average, and on differences between one metal's covers did hardly better than predicting none. Nearly all of those measurements are from one laboratory. No compound has a firm check. Earlier calculations of scattering at faces missed too. For adsorbates in eight small cells, a cutoff of 570 eV, a thicker slab and a denser self-consistent mesh each moved drift_lost by at most 1.5%, four times the summed k-points by at most 3% (but one bare face's by 7%), and a deeper and finer relaxation by at most 6%. Cells 1.5 times as wide moved it by at most 3% for four rough faces and by +13% for an oxidised one, and raised four lone adsorbates' cross-sections by 0 to 23%. A smearing of 0.2 eV can itself change a face's reflections. Quantum wave packets, in tight-binding models fitted to DFT, were run on wide unrelaxed films 4 to 10 nm thick, with a lifetime of 15 fs. Their rise over the bulk's resistivity was the following multiple of this model's for the same finite film: 1.07 to 1.4 for rough Cu(111) and Cu(100), 1.4 to 1.6 for rough Rh(111), 1.6 to 2.4 for rough Mo(100), 0.8 to 0.9 for flat Cu(111), 1.2 to 1.3 for flat Rh(111), and 1.6 to 1.9 for flat Mo(100). On flat Cu(100) they gave a rise of 2 to 4%, where this model gives under 0.5%."], "members": [{"member": "Rh(111)"}, {"member": "Rh(100)", "note": "Its two samples' drift_lost differs by 0.07.", "r²SCAN": 0.94, "PBEsol": 0.924, "LAK": 0.955}]}, {"quantity": "one face's added resistivity times the film's thickness, in µΩ cm nm", "methods_and_checks": ["Plane-wave PAW DFT in the DFT code gave the probabilities with which the face reflects each Bloch state at the Fermi level of a half-infinite crystal into each other one. Boltzmann's equation then gave what that costs a current along the face, with the crystal's own band velocities and one mean free path for all states. Nothing is fitted. Structures were relaxed in r²SCAN (with rVV10 under a sheet), in cells about 1 nm wide, but for steps and ordered layers. A learned potential first relaxed any defects and roughness, and annealed or melted any cover that was laid at random, which may have ordered. All methods share those structures. Faces and their endings were chosen by their geometry, and not by their energies. drift_lost is 0 for a face that keeps every electron's velocity along it, and 1 for a diffuse one, and it passes 1 where electrons are turned back. One minus it is the specularity that gives a thick film the same resistivity under Fuchs' boundary condition on this crystal's own Fermi surface. That isn't the one that the free-electron formula would fit, nor the share that keeps its wavevector. The added resistivity times the thickness is for one such face on a film that is much thicker than the mean free path, and doesn't depend on that path. Both are means over the current's directions in the face, unless one is named. A point defect's cross-section is the rise in drift_lost over the flat bare face's, times the area for each defect. The atoms are frozen. Left out are roughness on scales beyond the cell, any conduction by surface states or by a covering layer itself, collisions while an electron lingers at the face, and a thin film's own quantised bands. This method missed its lab check. The main method differed from 14 measured rises in resistivity of thin single-crystal films, of 6 elemental metals, by a factor of 1.8 on average (all too low), with a guessed roughness or cover and the other face diffuse. In the one magnet it was over fourfold too low. It differed from 12 measured effects of covering or roughening a face by a factor of 2.0 on average, and on differences between one metal's covers did hardly better than predicting none. Nearly all of those measurements are from one laboratory. No compound has a firm check. Earlier calculations of scattering at faces missed too. For adsorbates in eight small cells, a cutoff of 570 eV, a thicker slab and a denser self-consistent mesh each moved drift_lost by at most 1.5%, four times the summed k-points by at most 3% (but one bare face's by 7%), and a deeper and finer relaxation by at most 6%. Cells 1.5 times as wide moved it by at most 3% for four rough faces and by +13% for an oxidised one, and raised four lone adsorbates' cross-sections by 0 to 23%. A smearing of 0.2 eV can itself change a face's reflections. Quantum wave packets, in tight-binding models fitted to DFT, were run on wide unrelaxed films 4 to 10 nm thick, with a lifetime of 15 fs. Their rise over the bulk's resistivity was the following multiple of this model's for the same finite film: 1.07 to 1.4 for rough Cu(111) and Cu(100), 1.4 to 1.6 for rough Rh(111), 1.6 to 2.4 for rough Mo(100), 0.8 to 0.9 for flat Cu(111), 1.2 to 1.3 for flat Rh(111), and 1.6 to 1.9 for flat Mo(100). On flat Cu(100) they gave a rise of 2 to 4%, where this model gives under 0.5%."], "members": [{"member": "Rh(111)"}, {"member": "Rh(100)", "note": "Its two samples' drift_lost differs by 0.07.", "r²SCAN": 6.26, "PBEsol": 6.19, "LAK": 6.3}]}]}